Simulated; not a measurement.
{"series": "On amorphous GaF₃, a compound of Si hands one Cl to one Ga atom, and leaves with one of the surface's halogen atoms", "what_changes": "the ligands that stay", "about": "These values are gathered from the members' own records, and the series may have further members that aren't given here. A pair of members is compared in the methods that have both. The methods disagree on it if two put it in opposite orders, each by more than any stated margin, and it's otherwise too close to tell if one is within that margin. Signs are counted likewise. A percentage is null where the mean size is within the margin. Agreement between methods doesn't show that they're right.", "quantities": [{"quantity": "the barrier from the lowest earlier minimum on the surface to the saddle, in eV", "methods_and_checks": ["A model of a step in thermal atomic layer etching. Materials and reagents are varied systematically, so this pair needn't be a known or workable etch. A star marks what is bound to the surface. Each gas is the one written molecule, though some would condense or form dimers, as those of Al and Ga do strongly. Plane-wave PAW DFT on slabs in the DFT code, with no zero-point terms. A learned potential proposed the structures, r²SCAN+rVV10 converged them, and any other method is a single point on those. This sort missed our check against the temperatures at which chlorosilanes begin to exchange Cl for F on fluoride powders, which tests only an order. Over 14 cases, the path's highest point over the free reagent in r²SCAN+rVV10 put 16 of 22 like pairs (73%) in the measured order, where the mark was 75% and chance gives 50%. No other reagent or sort of surface was tested. Si(CH₃)₄, which doesn't react, lay above SiCl₄ on 5 of the 5 fluorides that have both values, where the mark was 5 of 6. No single step's measured barrier was found. RPBE has no dispersion term, so can put a state that dispersion binds, as it does a large adsorbed molecule, far too high. The methods' agreement is therefore also counted without it. A search with twice the effort and another seed led DFT to a highest saddle or a product over 0.1 eV lower in 8 of 28 repeated cases (by up to 1.19 eV), and to another sort of outcome in 3. On bare oxides alone, it found a lower one in 4 of 7. "], "members": [{"member": "SiCl₂(CH₃)₂", "note": "F* + SiCl₂(CH₃)₂ → Cl* + SiFCl(CH₃)₂. Si goes to a terminal F of the same Ga atom. Its own record lists a doubt.", "r²SCAN+rVV10": 0.34, "HSE06-D3(BJ)": 0.31, "rev-vdW-DF2": 0.3, "RPBE": 0.36, "ωB97M-V": 0.3}, {"member": "SiCl₄", "note": "F* + SiCl₄ → Cl* + SiFCl₃. Si goes to a terminal F of the same Ga atom. Its own record lists a doubt.", "r²SCAN+rVV10": 0.38, "HSE06-D3(BJ)": 0.53, "rev-vdW-DF2": 0.42, "ωB97M-V": 0.42}, {"member": "SiHCl(CH₃)₂", "note": "F* + SiHCl(CH₃)₂ → Cl* + SiHF(CH₃)₂. Si goes to a terminal F of the same Ga atom. Its own record lists a doubt.", "r²SCAN+rVV10": 0.27, "HSE06-D3(BJ)": 0.26, "rev-vdW-DF2": 0.25, "RPBE": 0.42, "ωB97M-V": 0.25}]}, {"quantity": "the largest rise on the whole way from the reactants to the products, any desorption included, in eV", "methods_and_checks": ["A model of a step in thermal atomic layer etching. Materials and reagents are varied systematically, so this pair needn't be a known or workable etch. A star marks what is bound to the surface. Each gas is the one written molecule, though some would condense or form dimers, as those of Al and Ga do strongly. Plane-wave PAW DFT on slabs in the DFT code, with no zero-point terms. A learned potential proposed the structures, r²SCAN+rVV10 converged them, and any other method is a single point on those. This sort missed our check against the temperatures at which chlorosilanes begin to exchange Cl for F on fluoride powders, which tests only an order. Over 14 cases, the path's highest point over the free reagent in r²SCAN+rVV10 put 16 of 22 like pairs (73%) in the measured order, where the mark was 75% and chance gives 50%. No other reagent or sort of surface was tested. Si(CH₃)₄, which doesn't react, lay above SiCl₄ on 5 of the 5 fluorides that have both values, where the mark was 5 of 6. No single step's measured barrier was found. RPBE has no dispersion term, so can put a state that dispersion binds, as it does a large adsorbed molecule, far too high. The methods' agreement is therefore also counted without it. A search with twice the effort and another seed led DFT to a highest saddle or a product over 0.1 eV lower in 8 of 28 repeated cases (by up to 1.19 eV), and to another sort of outcome in 3. On bare oxides alone, it found a lower one in 4 of 7. "], "members": [{"member": "SiCl₂(CH₃)₂", "note": "F* + SiCl₂(CH₃)₂ → Cl* + SiFCl(CH₃)₂. Si goes to a terminal F of the same Ga atom. In r²SCAN+rVV10 it is the leaving molecule's desorption (with any later settling of the surface), after the exchange, from the most strongly bound state that a separate search found, into which no path was calculated. Along the path alone it's 0.41 eV. Its own record lists a doubt.", "r²SCAN+rVV10": 0.63, "HSE06-D3(BJ)": 0.59, "rev-vdW-DF2": 0.45, "RPBE": 0.6, "ωB97M-V": 0.61}, {"member": "SiCl₄", "note": "F* + SiCl₄ → Cl* + SiFCl₃. Si goes to a terminal F of the same Ga atom. Its own record lists a doubt. ", "HSE06-D3(BJ)": 0.53, "rev-vdW-DF2": 0.42, "RPBE": 0.73, "ωB97M-V": 0.43}, {"member": "SiHCl(CH₃)₂", "note": "F* + SiHCl(CH₃)₂ → Cl* + SiHF(CH₃)₂. Si goes to a terminal F of the same Ga atom. In r²SCAN+rVV10 it is the leaving molecule's desorption (with any later settling of the surface), after the exchange, from the most strongly bound state that a separate search found, into which no path was calculated. Along the path alone it's 0.56 eV. Its own record lists a doubt.", "r²SCAN+rVV10": 0.67, "HSE06-D3(BJ)": 0.61, "rev-vdW-DF2": 0.48, "RPBE": 0.5, "ωB97M-V": 0.64}]}, {"quantity": "the saddle's energy from the gas, in eV", "methods_and_checks": ["A model of a step in thermal atomic layer etching. Materials and reagents are varied systematically, so this pair needn't be a known or workable etch. A star marks what is bound to the surface. Each gas is the one written molecule, though some would condense or form dimers, as those of Al and Ga do strongly. Plane-wave PAW DFT on slabs in the DFT code, with no zero-point terms. A learned potential proposed the structures, r²SCAN+rVV10 converged them, and any other method is a single point on those. This sort missed our check against the temperatures at which chlorosilanes begin to exchange Cl for F on fluoride powders, which tests only an order. Over 14 cases, the path's highest point over the free reagent in r²SCAN+rVV10 put 16 of 22 like pairs (73%) in the measured order, where the mark was 75% and chance gives 50%. No other reagent or sort of surface was tested. Si(CH₃)₄, which doesn't react, lay above SiCl₄ on 5 of the 5 fluorides that have both values, where the mark was 5 of 6. No single step's measured barrier was found. RPBE has no dispersion term, so can put a state that dispersion binds, as it does a large adsorbed molecule, far too high. The methods' agreement is therefore also counted without it. A search with twice the effort and another seed led DFT to a highest saddle or a product over 0.1 eV lower in 8 of 28 repeated cases (by up to 1.19 eV), and to another sort of outcome in 3. On bare oxides alone, it found a lower one in 4 of 7. "], "members": [{"member": "SiCl₂(CH₃)₂", "note": "F* + SiCl₂(CH₃)₂ → Cl* + SiFCl(CH₃)₂. Si goes to a terminal F of the same Ga atom. Its own record lists a doubt.", "r²SCAN+rVV10": -0.33, "HSE06-D3(BJ)": -0.25, "rev-vdW-DF2": -0.24, "RPBE": 0.6, "ωB97M-V": -0.31}, {"member": "SiCl₄", "note": "F* + SiCl₄ → Cl* + SiFCl₃. Si goes to a terminal F of the same Ga atom. Its own record lists a doubt.", "r²SCAN+rVV10": -0.14, "HSE06-D3(BJ)": -0.05, "rev-vdW-DF2": -0.01, "RPBE": 0.73, "ωB97M-V": -0.1}, {"member": "SiHCl(CH₃)₂", "note": "F* + SiHCl(CH₃)₂ → Cl* + SiHF(CH₃)₂. Si goes to a terminal F of the same Ga atom. Its own record lists a doubt.", "r²SCAN+rVV10": -0.38, "HSE06-D3(BJ)": -0.29, "rev-vdW-DF2": -0.28, "RPBE": 0.5, "ωB97M-V": -0.35}], "agreement": {"margin": 0.03, "all methods but RPBE": {"on_each_member's_sign": {"agree": 2, "disagree": 0, "too_close_to_tell": 1}, "on_each_pair's_order": {"agree": 3, "disagree": 0}}, "all methods": {"on_each_member's_sign": {"agree": 0, "disagree": 3}, "on_each_pair's_order": {"agree": 3, "disagree": 0}}, "HSE06-D3(BJ) against r²SCAN+rVV10": {"on_each_member's_sign": {"agree": 3, "disagree": 0}, "on_each_pair's_order": {"agree": 3, "disagree": 0}, "mean_difference": 0.0867, "mean_absolute_difference_as_percent_of_the_mean_size": 30.6, "mean_absolute_difference_in_changes_between_members_as_percent_of_their_mean_size": 4.2}, "rev-vdW-DF2 against r²SCAN+rVV10": {"on_each_member's_sign": {"agree": 2, "disagree": 0, "too_close_to_tell": 1}, "on_each_pair's_order": {"agree": 3, "disagree": 0}, "mean_difference": 0.107, "mean_absolute_difference_as_percent_of_the_mean_size": 37.6, "mean_absolute_difference_in_changes_between_members_as_percent_of_their_mean_size": 16.7}, "ωB97M-V against r²SCAN+rVV10": {"on_each_member's_sign": {"agree": 3, "disagree": 0}, "on_each_pair's_order": {"agree": 3, "disagree": 0}, "mean_difference": 0.03, "mean_absolute_difference_as_percent_of_the_mean_size": 10.6, "mean_absolute_difference_in_changes_between_members_as_percent_of_their_mean_size": 8.3}, "RPBE against r²SCAN+rVV10": {"on_each_member's_sign": {"agree": 0, "disagree": 3}, "on_each_pair's_order": {"agree": 3, "disagree": 0}, "mean_difference": 0.893, "mean_absolute_difference_as_percent_of_the_mean_size": 315.3, "mean_absolute_difference_in_changes_between_members_as_percent_of_their_mean_size": 25.0}}}, {"quantity": "the adsorption energy, in eV", "methods_and_checks": ["A model of a step in thermal atomic layer etching. Materials and reagents are varied systematically, so this pair needn't be a known or workable etch. A star marks what is bound to the surface. Each gas is the one written molecule, though some would condense or form dimers, as those of Al and Ga do strongly. Plane-wave PAW DFT on slabs in the DFT code, with no zero-point terms. A learned potential proposed the structures, r²SCAN+rVV10 converged them, and any other method is a single point on those. This sort missed our check against the temperatures at which chlorosilanes begin to exchange Cl for F on fluoride powders, which tests only an order. Over 14 cases, the path's highest point over the free reagent in r²SCAN+rVV10 put 16 of 22 like pairs (73%) in the measured order, where the mark was 75% and chance gives 50%. No other reagent or sort of surface was tested. Si(CH₃)₄, which doesn't react, lay above SiCl₄ on 5 of the 5 fluorides that have both values, where the mark was 5 of 6. No single step's measured barrier was found. RPBE has no dispersion term, so can put a state that dispersion binds, as it does a large adsorbed molecule, far too high. The methods' agreement is therefore also counted without it. A search with twice the effort and another seed led DFT to a highest saddle or a product over 0.1 eV lower in 8 of 28 repeated cases (by up to 1.19 eV), and to another sort of outcome in 3. On bare oxides alone, it found a lower one in 4 of 7. "], "members": [{"member": "SiCl₂(CH₃)₂", "note": "F* + SiCl₂(CH₃)₂ → Cl* + SiFCl(CH₃)₂. Its own record lists a doubt.", "r²SCAN+rVV10": -0.67, "HSE06-D3(BJ)": -0.56, "rev-vdW-DF2": -0.54, "RPBE": 0.24, "ωB97M-V": -0.61}, {"member": "SiCl₄", "note": "F* + SiCl₄ → Cl* + SiFCl₃. Its own record lists a doubt.", "r²SCAN+rVV10": -0.52, "HSE06-D3(BJ)": -0.58, "rev-vdW-DF2": -0.43, "RPBE": 0.3, "ωB97M-V": -0.52}, {"member": "SiHCl(CH₃)₂", "note": "F* + SiHCl(CH₃)₂ → Cl* + SiHF(CH₃)₂. Its own record lists a doubt.", "r²SCAN+rVV10": -0.65, "HSE06-D3(BJ)": -0.55, "rev-vdW-DF2": -0.53, "RPBE": 0.08, "ωB97M-V": -0.6}], "agreement": {"margin": 0.03, "all methods but RPBE": {"on_each_member's_sign": {"agree": 3, "disagree": 0}, "on_each_pair's_order": {"agree": 0, "disagree": 0, "too_close_to_tell": 3}}, "all methods": {"on_each_member's_sign": {"agree": 0, "disagree": 3}, "on_each_pair's_order": {"agree": 0, "disagree": 0, "too_close_to_tell": 3}}, "HSE06-D3(BJ) against r²SCAN+rVV10": {"on_each_member's_sign": {"agree": 3, "disagree": 0}, "on_each_pair's_order": {"agree": 0, "disagree": 0, "too_close_to_tell": 3}, "mean_difference": 0.05, "mean_absolute_difference_as_percent_of_the_mean_size": 14.7, "mean_absolute_difference_in_changes_between_members_as_percent_of_their_mean_size": 113.3}, "rev-vdW-DF2 against r²SCAN+rVV10": {"on_each_member's_sign": {"agree": 3, "disagree": 0}, "on_each_pair's_order": {"agree": 2, "disagree": 0, "too_close_to_tell": 1}, "mean_difference": 0.113, "mean_absolute_difference_as_percent_of_the_mean_size": 18.5, "mean_absolute_difference_in_changes_between_members_as_percent_of_their_mean_size": 26.7}, "ωB97M-V against r²SCAN+rVV10": {"on_each_member's_sign": {"agree": 3, "disagree": 0}, "on_each_pair's_order": {"agree": 2, "disagree": 0, "too_close_to_tell": 1}, "mean_difference": 0.0367, "mean_absolute_difference_as_percent_of_the_mean_size": 6.0, "mean_absolute_difference_in_changes_between_members_as_percent_of_their_mean_size": 40.0}, "RPBE against r²SCAN+rVV10": {"on_each_member's_sign": {"agree": 0, "disagree": 3}, "on_each_pair's_order": {"agree": 2, "disagree": 0, "too_close_to_tell": 1}, "mean_difference": 0.82, "mean_absolute_difference_as_percent_of_the_mean_size": 133.7, "mean_absolute_difference_in_changes_between_members_as_percent_of_their_mean_size": 120.0}}}, {"quantity": "the reaction energy, in eV", "methods_and_checks": ["A model of a step in thermal atomic layer etching. Materials and reagents are varied systematically, so this pair needn't be a known or workable etch. A star marks what is bound to the surface. Each gas is the one written molecule, though some would condense or form dimers, as those of Al and Ga do strongly. Plane-wave PAW DFT on slabs in the DFT code, with no zero-point terms. A learned potential proposed the structures, r²SCAN+rVV10 converged them, and any other method is a single point on those. This sort missed our check against the temperatures at which chlorosilanes begin to exchange Cl for F on fluoride powders, which tests only an order. Over 14 cases, the path's highest point over the free reagent in r²SCAN+rVV10 put 16 of 22 like pairs (73%) in the measured order, where the mark was 75% and chance gives 50%. No other reagent or sort of surface was tested. Si(CH₃)₄, which doesn't react, lay above SiCl₄ on 5 of the 5 fluorides that have both values, where the mark was 5 of 6. No single step's measured barrier was found. RPBE has no dispersion term, so can put a state that dispersion binds, as it does a large adsorbed molecule, far too high. The methods' agreement is therefore also counted without it. A search with twice the effort and another seed led DFT to a highest saddle or a product over 0.1 eV lower in 8 of 28 repeated cases (by up to 1.19 eV), and to another sort of outcome in 3. On bare oxides alone, it found a lower one in 4 of 7. "], "members": [{"member": "SiCl₂(CH₃)₂", "note": "F* + SiCl₂(CH₃)₂ → Cl* + SiFCl(CH₃)₂. Its own record lists a doubt.", "r²SCAN+rVV10": -0.83, "HSE06-D3(BJ)": -0.83, "rev-vdW-DF2": -0.81, "RPBE": -0.74, "ωB97M-V": -0.86}, {"member": "SiCl₄", "note": "F* + SiCl₄ → Cl* + SiFCl₃. Its own record lists a doubt.", "r²SCAN+rVV10": -0.9, "HSE06-D3(BJ)": -0.89, "rev-vdW-DF2": -0.86, "RPBE": -0.79, "ωB97M-V": -0.92}, {"member": "SiHCl(CH₃)₂", "note": "F* + SiHCl(CH₃)₂ → Cl* + SiHF(CH₃)₂. Its own record lists a doubt.", "r²SCAN+rVV10": -0.75, "HSE06-D3(BJ)": -0.75, "rev-vdW-DF2": -0.74, "RPBE": -0.66, "ωB97M-V": -0.78}], "agreement": {"margin": 0.03, "all methods but RPBE": {"on_each_member's_sign": {"agree": 3, "disagree": 0}, "on_each_pair's_order": {"agree": 3, "disagree": 0}}, "all methods": {"on_each_member's_sign": {"agree": 3, "disagree": 0}, "on_each_pair's_order": {"agree": 3, "disagree": 0}}, "HSE06-D3(BJ) against r²SCAN+rVV10": {"on_each_member's_sign": {"agree": 3, "disagree": 0}, "on_each_pair's_order": {"agree": 3, "disagree": 0}, "mean_difference": 0.00333, "mean_absolute_difference_as_percent_of_the_mean_size": 0.4, "mean_absolute_difference_in_changes_between_members_as_percent_of_their_mean_size": 6.7}, "rev-vdW-DF2 against r²SCAN+rVV10": {"on_each_member's_sign": {"agree": 3, "disagree": 0}, "on_each_pair's_order": {"agree": 3, "disagree": 0}, "mean_difference": 0.0233, "mean_absolute_difference_as_percent_of_the_mean_size": 2.8, "mean_absolute_difference_in_changes_between_members_as_percent_of_their_mean_size": 20.0}, "ωB97M-V against r²SCAN+rVV10": {"on_each_member's_sign": {"agree": 3, "disagree": 0}, "on_each_pair's_order": {"agree": 3, "disagree": 0}, "mean_difference": -0.0267, "mean_absolute_difference_as_percent_of_the_mean_size": 3.2, "mean_absolute_difference_in_changes_between_members_as_percent_of_their_mean_size": 6.7}, "RPBE against r²SCAN+rVV10": {"on_each_member's_sign": {"agree": 3, "disagree": 0}, "on_each_pair's_order": {"agree": 3, "disagree": 0}, "mean_difference": 0.0967, "mean_absolute_difference_as_percent_of_the_mean_size": 11.7, "mean_absolute_difference_in_changes_between_members_as_percent_of_their_mean_size": 13.3}}}]}